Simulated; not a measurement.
{"formula": "Ca12Ni6Ga", "space_group": "Im-3", "property": "magnetic ground state among collinear orders", "method": {"name": "r²SCAN", "program": "dft", "known_error": "On metals of V to Ni other than oxides and halides in our tests, it told rightly whether a magnet has a net moment or is an antiferromagnet in 82 of 96, made strong magnets' net moments 14% too large on average, and gave moments to 13 of 22 that have no magnetic order. Its competing phases and elements may have used any of our builds. Put on one zero, their energies agreed within 0.13 meV per atom in nine of ten, but about one magnetic run in fifty ended in another state."}, "notes": ["The moments are spins alone, and a site's is that within a sphere whose radius is about 0.4 of its atom's shortest bond.", "Moments that are too large can reverse the polarisation's sign, as they do in iron.", "In our tests r²SCAN made most magnetic metals' net moments too large, a few by over half. A weak moment can be several times too large, and even a large one may not be real."], "caution": "Some of these results are doubtful; see the notes after them.", "values": {"magnetic_order": "ferromagnetic", "kind_of_order_is_decided_in_this_method": true, "net_moment_μB_per_formula_unit": 2.49, "magnetisation_T": 0.058, "site_moments_μB": {"Ni": 0.26, "Ga": 0.16}, "spin_polarisation_at_fermi_level_percent": -28, "list_of_orders": [{"order": "parallel spins (0.1 μB on Ga)", "energy_meV_per_magnetic_atom": 0}, {"order": "another order (0.1 μB on Ni)", "energy_meV_per_magnetic_atom": 42}, {"order": "no moments", "energy_meV_per_magnetic_atom": 44}]}, "structure": {"cell": {"a": 10.025}, "sites": [["Ca", "24g", 0, 0.184, 0.3043], ["Ni", "12e", 0.1115, 0, 0.5], ["Ga", "2a", 0, 0, 0]], "relaxed_in": "r²SCAN", "starting_structure": "a calculated one from the Alexandria database"}, "ground_state": {"method": "r²SCAN", "program": "dft", "energy_above_hull_meV_per_atom": 92}, "notes_on_the_results": {"notes": ["By their coarse meshes of k-points, the list's energies can be several meV off.", "The polarisation is averaged over about 0.1 eV, and is negative since it favours the minority spin.", "This is the lowest state found from six collinear starts. The list's distances and energies, per Ni, are from rougher runs with fewer k-points, on the structure relaxed from parallel spins. With the two compared states relaxed and with the full k-points, the best other state, which has no moments, lies 44 meV per Ni higher."]}}